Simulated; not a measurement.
{"formula": "Sb2Te3", "space_group": "R-3m", "property": "a dopant's or impurity's charge states, levels and formation energy", "of": {"defect": "Y on Sb's site"}, "series": ["Guests on Sb's site in Sb2Te3 (R-3m)", "Y on Sb's site in different crystals"], "results": {"r²SCAN+rVV10": {"method": {"name": "r²SCAN+rVV10 supercell at one k-point, searched from several starting structures in PBEsol, corrected for its size, and set against HSE06's band edges, with the energies of the states that are stable or nearly so from a larger supercell of 95 atoms at four k-points", "program": "VASP 6.6.1 for the supercells and the alignment of the band edges, and our DFT code for the host's permittivities, gap in HSE06 and competing phases, with our own scripts for the search, the relaxations and the size correction", "known_error": "As it's run here, against 16 measured levels of s and p elements on a site (12 in Si or Ge), this method was 0.09 eV off on average, or 7% of the gap (34% at worst), where guessing mid-gap is 31% off. That passed our mark. It gave no value for 2 more. For impurities of all sorts it missed our pass mark in Ge, since it lacked over a fifth of the levels and it often mistook the change from one guest to another: 29 levels were 24% of the gap off on average, and mostly too high. The tests of the method as it's run here weren't blind: the calculation, and our rules for which values count, were refined after results on those cases had been seen, though nothing was fitted to them. Formation energies were checked only for 8 interstitial 3d metals in Si, and were 0.43 eV (16%) from measured ones on average, and mostly too low.", "formation_energies": "They are VASP's, all lowered by 0.02 eV, which is our DFT code's difference from it on single points at a charge of 0, each with its own elements. That is because VASP's PAW files here are lighter."}, "values": {"host_band_gap_in_HSE06_eV": 0.43, "stable_charges": [0], "transition_levels": [], "formation_energy_with_fermi_level_at_valence_band_top_eV": {"0": 0.26}, "formation_energy_with_fermi_level_in_mid_gap_eV": 0.26, "growth_for_these_energies": {"favours_the_defect": "most", "chemical_potentials_from_elements_at_0_K_eV": {"Y": -3.89, "Sb": 0.0}, "in_equilibrium_with": ["solid Y₂Te₃ from the Materials Project"]}}, "bader_charges": {"method": "Bader's partition of r²SCAN+rVV10's density in our DFT code, on VASP's structures and spins, in units of e. They are usually much smaller than formal charges.", "by_the_cell's_charge": {"0": {"guest": 1.81, "atom_that_it_replaces": 0.59, "nearest_neighbours": [{"element": "Te", "count": 6, "mean_charge": -0.64, "in_the_perfect_crystal": -0.42}]}}}, "second_code": {"method": "Our DFT code repeated the stable states in r²SCAN+rVV10 as single points on VASP's structures and spins, with its own PAW files and its own energies of the elements. It then searched each for a lower electronic state, with the spin free and the atoms held. The structures, the band edges, any change in a larger supercell and any hydrogen-like estimate are taken from the first calculation, so those aren't checked.", "formation_energy_from_the_elements_in_mid_gap": {"VASP_eV": -3.6, "dft_eV": -3.62, "difference_as_percent": -0.6}, "search_by_charge": {"0": "It found no state more than 0.05 eV lower."}}}, "HSE06": {"method": {"name": "HSE06 supercell at one k-point, with the atoms relaxed from where r²SCAN+rVV10 left them after a search in PBEsol, and corrected for its size, with r²SCAN+rVV10's changes of energy in a larger supercell of 95 atoms at four k-points", "program": "Our DFT code, after the semilocal runs in VASP 6.6.1, with our own scripts for the search, the relaxations and the size correction", "known_error": "As it's run here, against 18 measured levels of s and p elements on a site (13 in Si or Ge), this method was 0.08 eV off on average, or 9% of the gap (36% at worst), and mostly too high, where guessing mid-gap is 32% off. That passed our mark. For impurities of all sorts it missed our pass mark in Ge, since it lacked over a fifth of the levels and it often mistook the change from one guest to another: 30 levels were 24% of the gap off on average, and mostly too high. The tests of the method as it's run here weren't blind: the calculation, and our rules for which values count, were refined after results on those cases had been seen, though nothing was fitted to them."}, "values": {"host_band_gap_eV": 0.47, "stable_charges": [0], "transition_levels": []}}, "DD-RSH-CAM": {"method": {"name": "DD-RSH-CAM supercell at one k-point, with the atoms relaxed from where r²SCAN+rVV10 left them after a search in PBEsol, and corrected for its size, with r²SCAN+rVV10's changes of energy in a larger supercell of 95 atoms at four k-points", "program": "Our DFT code, after the semilocal runs in VASP 6.6.1, with our own scripts for the search, the relaxations and the size correction", "known_error": "As it's run here, against 16 measured levels of s and p elements on a site (13 in Si or Ge), this method was 0.10 eV off on average, or 10% of the gap (42% at worst), and mostly too high, where guessing mid-gap is 31% off. That passed our mark. It gave no value for 2 more. For impurities of all sorts it missed our pass mark in Ge, since it lacked over a fifth of the levels and it often mistook the change from one guest to another: 30 levels were 23% of the gap off on average, and mostly too high. The tests of the method as it's run here weren't blind: the calculation, and our rules for which values count, were refined after results on those cases had been seen, though nothing was fitted to them."}, "values": {"host_band_gap_eV": 0.28, "stable_charges": [0], "transition_levels": []}}}, "agreement": "The functionals r²SCAN+rVV10, HSE06 and DD-RSH-CAM agree that this defect stays neutral, with no donor or acceptor level. These results aren't independent: the hybrids start from r²SCAN+rVV10's structures and spins, or from each other's, and try no other charge, and r²SCAN+rVV10 takes HSE06's band edges.", "formation_energy_from_the_elements_in_mid_gap": {"about": "The guest comes from its element at 0 K, and any atom that it replaces returns to its own, so no compound limits their chemical potentials. The Fermi level is in the middle of HSE06's gap, and each method has its own lowest charge there. The elements have r²SCAN's structures and magnetic orders in each method, but for weak moments and moves worth under 0.05 eV, and any change that r²SCAN found in a larger supercell is added in each. Unless it's noted otherwise, the r²SCAN and rev-vdW-DF2 values are VASP's, shifted by our DFT code's difference from it on single points in r²SCAN. The HSE06 value comes from the same code and supercells as its levels, with no dispersion forces. The rev-vdW-DF2 value comes from single points in VASP on r²SCAN's structures and spins, at each charge within 0.5 eV of the lowest in r²SCAN. HSE06's and rev-vdW-DF2's formation energies haven't been checked against measurements. HSE06's value rests on elemental Y, and a hybrid is poorly suited to a metal with partly filled d bands.", "r²SCAN+rVV10": {"program": "VASP, shifted towards our DFT code", "charge": 0, "energy_eV": -3.62}, "HSE06": {"program": "our DFT code", "charge": 0, "energy_eV": -3.73, "by_charge_with_fermi_level_at_valence_band_top_eV": {"0": -3.73}}, "rev-vdW-DF2": {"program": "VASP, shifted towards our DFT code", "charge": 0, "energy_eV": -3.1}, "agreement": {"on_the_sign": "they agree", "spread_eV": 0.63, "spread_as_percent_of_the_mean_size": 18}}, "explaining_quantities": {"about": "These are for the first supercell, and the charges that came out stable, except those whose energy is only an estimate. Each functional relaxes from the last one's structure, and stops once it's predicted to gain under 8 meV more (16 in r²SCAN, after its first step), so distances may be a few hundredths of an Å off its own minimum, or still the last one's. One k-point can split bonds that should be equal, by as much as 6% for a soft centre in a narrow gap, and so a splitting of that size doesn't show a real distortion. A guest's move off its site may be false too. Orbitals are Kohn–Sham ones at the supercell's one k-point, which misses the band edges, and count from that functional's own valence-band top with no correction for the cell's charge, so they aren't transition levels. The nearest atoms needn't all be bonded.", "host_band_edges_on_r²SCAN+rVV10's_structure_with_the_mean_potentials_aligned": {"r²SCAN+rVV10": {"valence_band_top_eV": 0.0, "conduction_band_bottom_eV": 0.26}, "HSE06": {"valence_band_top_eV": -0.16, "conduction_band_bottom_eV": 0.27}}, "host_static_permittivity_in_r²SCAN_principal_values": [32.1, 232.4, 232.4], "r²SCAN+rVV10": {"moments_and_shares": "within VASP's atomic spheres", "nearest_atoms_of_the_replaced_atom_Å": {"Te": [2.98, 3.01, 3.02, 3.16, 3.17, 3.17]}, "by_charge": {"0": {"nearest_atoms_Å": {"Te": [3.07, 3.08, 3.09, 3.08, 3.09, 3.1]}, "guest_off_its_site_Å": 0.11, "largest_move_of_a_host_atom_Å": 0.08, "the_cell's_moment_μB": 0, "highest_filled_orbital": {"eV": -0.32, "percent_on_the_guest": 2}, "lowest_empty_orbital": {"eV": 0.43, "percent_on_the_guest": 1}}}}, "HSE06": {"moments_and_shares": "Hirshfeld's and Voronoi's, in our DFT code", "nearest_atoms_of_the_replaced_atom_Å": {"Te": [2.97, 3.0, 3.0, 3.15, 3.16, 3.16]}, "by_charge": {"0": {"nearest_atoms_Å": {"Te": [3.06, 3.07, 3.07, 3.08, 3.08, 3.1]}, "guest_off_its_site_Å": 0.12, "largest_move_of_a_host_atom_Å": 0.08, "the_cell's_moment_μB": 0, "highest_filled_orbital": {"eV": -0.32, "percent_on_the_guest": 2}, "lowest_empty_orbital": {"eV": 0.69, "percent_on_the_guest": 1}}}}, "DD-RSH-CAM": {"moments_and_shares": "Hirshfeld's and Voronoi's, in our DFT code", "nearest_atoms_of_the_replaced_atom_Å": {"Te": [2.98, 3.01, 3.01, 3.16, 3.17, 3.17]}, "by_charge": {"0": {"nearest_atoms_Å": {"Te": [3.05, 3.06, 3.07, 3.07, 3.07, 3.09]}, "guest_off_its_site_Å": 0.12, "largest_move_of_a_host_atom_Å": 0.08, "the_cell's_moment_μB": 0, "highest_filled_orbital": {"eV": -0.33, "percent_on_the_guest": 2}, "lowest_empty_orbital": {"eV": 0.5, "percent_on_the_guest": 1}}}}}, "structure": {"host": {"relaxed_in": "r²SCAN+rVV10", "relaxed_by": "our DFT code", "cell": {"a": 4.286, "c": 30.922}, "sites": [["Sb", "6c", 0, 0, 0.3973], ["Te", "3a", 0, 0, 0], ["Te", "6c", 0, 0, 0.2145]], "starting_structure": "a measured one from the Crystallography Open Database"}, "defect_in_r²SCAN+rVV10": {"supercell_vectors_Å": [[10.716, -3.712, 0.0], [-4.286, 2.475, -10.307], [0.0, 14.849, 0.0]], "the_16_nearest_atoms_from_the_guest_by_charge_Å": {"0": [["Te", 2.13, 1.24, -1.83], ["Te", -2.14, 1.24, -1.84], ["Te", 0.01, -2.46, -1.87], ["Te", 2.16, -1.24, 1.83], ["Te", -2.18, -1.24, 1.8], ["Te", -0.03, 2.53, 1.79], ["Sb", 4.27, -0.02, 0.18], ["Sb", -4.28, 0.0, 0.12], ["Sb", -2.15, -3.7, 0.14], ["Sb", 2.13, 3.72, 0.14], ["Sb", 2.15, -3.72, 0.13], ["Sb", -2.15, 3.74, 0.15], ["Sb", 2.14, -1.23, -3.88], ["Sb", 0.0, 2.5, -3.86], ["Sb", -2.15, -1.23, -3.89], ["Te", -0.02, -4.93, 1.82]]}}}, "notes": {"on all the methods": ["Charges from +2 to −2 were calculated, in a supercell of 50 atoms whose images lie 11.3 Å apart. There, at one mean-value k-point, away from Γ, VASP relaxed 29 defect structures with PBEsol, and then, with r²SCAN+rVV10, the best at each charge that the defect held. A relaxation stops, often at its first step in the second functional, once it is predicted to gain under 4 meV more in the first or 8 meV in the second (16 after its first step), and that gain is counted. One that runs out of steps may have up to 50 meV left. The size correction (after Kumagai and Oba) uses a static permittivity of 32 to over 200 by axis. Across a direct gap of only 0.29 eV that permittivity may be too large, and so the correction too small. It may also be unconverged. Of the structures in PBEsol, 4 began from random distortions, at a charge of 0. Where PBEsol left other forms near the best there, the lowest few were relaxed in r²SCAN+rVV10 too. That stage found no clearly lower state that is counted.", "An electron that might trap itself beside it wasn't sought.", "Only the nearest neighbours are listed, so longer bonds may be left out.", "Every value leaves out spin–orbit coupling, which in r²SCAN+rVV10 narrows the host's gap by 0.16 eV (59%).", "The host was relaxed with its symmetry kept. On a coarser k-mesh that both codes took, VASP's gap with the supercell's PAW files differs from our DFT code's in HSE06 by −0.080 eV (−18.4%), and in DD-RSH-CAM by −0.078 eV (−27.9%). The conduction-band bottom is set by our DFT code's gap, so depths below it from VASP's cells would change by as much against VASP's own.", "DD-RSH-CAM's share of exact exchange comes from the electronic permittivity in r²SCAN, and wasn't made self-consistent. Fitted to the screening in the random-phase approximation on r²SCAN's bands, its inverse range is 1.18 Å⁻¹.", "Spin–orbit coupling closes the host's gap in r²SCAN, or nearly does, and may invert its bands, so that gap's change may understate how far the edges move.", "The search can still miss a lower structure. In 91 settled defects of a random sample, twelve further random starting structures at each charge that they held lowered the least energy at some Fermi level by over 0.1 eV in 11, in r²SCAN's first supercell. The median of those falls was 0.4 eV (17% of the gap), and the largest 1.9 eV. Counting unstable charges too, 27 of 424 states fell by over 0.1 eV. This record's values include no such further random structures.", "To scale any error here, 0.1 eV is 23% of this crystal's gap in HSE06. The tests and other runs of ours that the methods' notes cite mostly used earlier builds of the programs."], "on r²SCAN+rVV10": ["Aligned by the mean electrostatic potential, HSE06's valence-band top lies 0.16 eV below r²SCAN+rVV10's, and its conduction-band bottom 0.02 eV above r²SCAN+rVV10's, whose gap is 0.26 eV with the supercell's settings. Unless it is said below, a deep level stays put while those edges move, so its depth changes by that edge's shift.", "With r²SCAN+rVV10, VASP also relaxed the states that are stable or nearly so in a larger supercell, of 95 atoms whose images lie 14.9 Å apart, and corrected them likewise. That changed their energies by +0.04 eV at 0. In that cell they and the perfect crystal were last relaxed with four k-points in place of one, which by itself changed their energies by up to 0.16 eV. The results include those changes, while the structures are the first cell's. Any other charge takes the change of the nearest one that was repeated. Counting from the valence-band top, the first cell alone gave no level in the gap.", "The defect is neutral at every Fermi level, with no level in the gap.", "At a charge of 0, it has 6 Te at 3.07 to 3.10 Å, where Sb had 6 Te at 3.00 to 3.17 Å.", "The chemical potentials rest on energies at 0 K in r²SCAN+rVV10, by our DFT code, of the elements, the host and any competing phases, each relaxed within its symmetry and searched for lower magnetic states in small cells. Those phases were picked from lists of known and predicted crystals by earlier calculations and learned potentials' estimates, so one may have been missed. Unmeasured cells that seem to be only the host with a little of the guest weren't counted.", "The formation energy depends only on the difference between the two chemical potentials, and other pairs may give the same."], "on HSE06": ["Our DFT code then relaxed the perfect cell and one of the defect's structures in HSE06, on the same lattice but without dispersion forces. The perfect cell's atoms moved by up to 0.03 Å, which gained 0.04 eV, and the defect's structures were given the same moves beforehand. The valence-band top and the gap of 0.47 eV are HSE06's by our DFT code for the crystal's own cell, whose atoms were relaxed likewise, but on a k-mesh and with its symmetry kept. That widened the gap by 0.04 eV.", "At each structure's end our DFT code searched for a lower electronic state, with the net spin free. The atoms were held in that search, so it can miss a state that is lower only once they have moved. For the states that count it found none more than 0.03 eV lower.", "With r²SCAN+rVV10, VASP also relaxed the states that are stable or nearly so in a larger supercell, of 95 atoms whose images lie 14.9 Å apart, and corrected them likewise. That changed their energies by +0.04 eV at 0. In that cell they and the perfect crystal were last relaxed with four k-points in place of one, which by itself changed their energies by up to 0.16 eV. HSE06 wasn't run in that cell, and its energies at those charges are given the same changes. Any other charge takes the change of the nearest one that was repeated.", "The defect is neutral at every Fermi level, with no level found in the gap. No positive state was found to be stable in the gap. No negative state was found to be stable in the gap.", "Counting from the valence-band top, the study from r²SCAN+rVV10's energies, in HSE06's gap of 0.43 eV on r²SCAN's structure, has no level in the gap.", "At a charge of 0, it has 6 Te at 3.06 to 3.10 Å, where Sb had 6 Te at 2.99 to 3.16 Å.", "The defect's own relaxation in HSE06 gained 0.01 eV at 0."], "on DD-RSH-CAM": ["Our DFT code then relaxed the perfect cell and one of the defect's structures in DD-RSH-CAM, on the same lattice but without dispersion forces. The perfect cell's atoms moved by up to 0.01 Å, which gained 0.00 eV, and the defect's structures were given the same moves beforehand. The valence-band top and the gap of 0.28 eV are DD-RSH-CAM's by our DFT code for the crystal's own cell, whose atoms were relaxed likewise, but on a k-mesh and with its symmetry kept. That hardly changed the gap. DD-RSH-CAM's share of exact exchange falls from 100% at short range to 3% at long range, which is the inverse of the crystal's electronic permittivity, and is half way between at 0.4 Å.", "At each structure's end our DFT code searched for a lower electronic state, with the net spin free. The atoms were held in that search, so it can miss a state that is lower only once they have moved. For the states that count it found none more than 0.03 eV lower.", "With r²SCAN+rVV10, VASP also relaxed the states that are stable or nearly so in a larger supercell, of 95 atoms whose images lie 14.9 Å apart, and corrected them likewise. That changed their energies by +0.04 eV at 0. In that cell they and the perfect crystal were last relaxed with four k-points in place of one, which by itself changed their energies by up to 0.16 eV. DD-RSH-CAM wasn't run in that cell, and its energies at those charges are given the same changes. Any other charge takes the change of the nearest one that was repeated.", "The defect is neutral at every Fermi level, with no level found in the gap. No positive state was found to be stable in the gap. No negative state was found to be stable in the gap.", "Counting from the valence-band top, the study from r²SCAN+rVV10's energies, in HSE06's gap of 0.4 eV, has no level in the gap.", "At a charge of 0, it has 6 Te at 3.05 to 3.09 Å, where Sb had 6 Te at 2.99 to 3.17 Å.", "The defect's own relaxation in DD-RSH-CAM gained 0.01 eV at 0."]}, "run_times": ["HSE06 single point, with a search for lower states, in our DFT code (50 atoms): 730 s on 8 vCPUs (Intel Xeon).", "HSE06 relaxation, with a search for lower states, in our DFT code, 2 runs (50 atoms): 315 to 480 s each on 8 vCPUs (AMD EPYC, Intel Xeon).", "HSE06 band edges of the host in our DFT code (5 atoms): 8 s on 16 vCPUs (AMD EPYC).", "HSE06 relaxation of the host's own cell in our DFT code (5 atoms): 22 s on 8 vCPUs (Intel Xeon).", "HSE06 band edges of the host in our DFT code (5 atoms): 18 s on 8 vCPUs (Intel Xeon).", "DD-RSH-CAM single point, with a search for lower states, in our DFT code (50 atoms): 421 s on 8 vCPUs (AMD EPYC).", "DD-RSH-CAM relaxation, with a search for lower states, in our DFT code, 2 runs (50 atoms): 540 to 544 s each on 8 vCPUs (Intel Xeon).", "DD-RSH-CAM band edges of the host in our DFT code (5 atoms): 7 s on 16 vCPUs (AMD EPYC).", "DD-RSH-CAM relaxation of the host's own cell in our DFT code (5 atoms): 43 s on 8 vCPUs (Intel Xeon).", "DD-RSH-CAM band edges of the host in our DFT code (5 atoms): 16 s on 8 vCPUs (AMD EPYC).", "HSE06 single point of a reference in our DFT code, 2 runs (2 atoms): 18 to 20 s each on 8 vCPUs (AMD EPYC).", "r²SCAN+rVV10 single point, with a search for lower states, in our DFT code, 2 runs (50 atoms): 127 to 153 s each on 8 vCPUs (Intel Xeon).", "r²SCAN+rVV10 single point of a reference in our DFT code, 2 runs (2 atoms): 5 to 10 s each on 8 vCPUs (AMD EPYC)."]}